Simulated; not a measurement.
{"formula": "Te", "space_group": "R-3", "property": "point defect", "of": {"defect": "O on Te's site"}, "method": {"name": "r²SCAN+rVV10 supercell at one k-point, searched from several starting structures in PBEsol, corrected for its size, and set against HSE06's band edges", "program": "VASP 6.6.1, with our DFT code for the band edges and the permittivity, and pydefect 0.10.1 for the correction"}, "notes": ["Charges from +2 to −2 were calculated, in a supercell of 48 atoms whose images lie 12.2 Å apart. There, at one mean-value k-point, away from Γ, VASP relaxed 16 defect structures with PBEsol, and then, with r²SCAN+rVV10, the best at each charge that the defect held. A relaxation stops, often at its first step in the second functional, once it is predicted to gain under 4 meV more in the first or 8 meV in the second, and that gain is counted. One that runs out of steps may have up to 50 meV left. The size correction (after Kumagai and Oba) uses a static permittivity of 20 to 68 by axis.", "O₂ is taken as no richer than at 1000 K and 1 bar, and all else is at 0 K.", "Only the nearest neighbours are listed, so longer bonds may be left out.", "The remaining notes are on the crystal's structure and ground state.", "Without spin–orbit coupling, a narrow gap in r²SCAN+rVV10 of a compound of Sb, Te, Hg or Tl can be too wide as well as too narrow."], "caution": "Some of these results are doubtful; see the notes after them.", "structure": {"cell": {"a": 12.228, "c": 4.813}, "sites": [["Te", "18f", 0.0377, 0.2191, 0.1476]], "relaxed_in": "r²SCAN+rVV10", "starting_structure": "a calculated one from the Alexandria database"}, "values": {"host_band_gap_eV": 0.89, "stable_charges": [0, -2], "further_charges_may_be_stable": true, "transition_levels": [{"charges": "0/-2", "above_valence_band_eV": 0.56, "below_conduction_band_eV": 0.33}], "formation_energy_with_fermi_level_at_valence_band_top_eV": {"0": 1.26, "-2": 2.39}, "formation_energy_with_fermi_level_in_mid_gap_eV": 1.26, "growth_for_these_energies": {"favours_the_defect": "most", "chemical_potentials_from_elements_at_0_K_eV": {"O": -1.68, "Te": 0.0}, "in_equilibrium_with": ["the phases into which the crystal would decompose, in its place", "elemental Te", "solid TeO₂ from the Materials Project"]}}, "ground_state": {"method": "r²SCAN+rVV10", "program": "our DFT code", "energy_above_hull_meV_per_atom": 27, "magnetic_order": "none"}, "notes_on_the_results": {"notes": ["Aligned by the mean electrostatic potential, HSE06's valence-band top lies 0.19 eV below r²SCAN+rVV10's, and its conduction-band bottom 0.13 eV above r²SCAN+rVV10's, whose gap is 0.58 eV with the supercell's settings. These values leave out spin–orbit coupling, which narrows the ground state's gap by 0.02 eV. Unless it is said below, a deep level stays put while those edges move, so its depth changes by that edge's shift.", "The level (0/−2) is where those two charges cross, but the charge −1 may be stable between them, since its hole might trap itself in so polar a crystal, and no distortion that would trap it was calculated. The charge of 0 may not be stable at all, since the state at a charge of −1 may lie lower.", "At a charge of 0, it has 2 Te at 1.98 to 2.06 Å, where Te had 5 Te at 2.86 to 3.48 Å (of which 3 Te are now 3.73 to 4.11 Å away), and lies 0.9 Å off the site. At a charge of −2, it has 3 Te at 1.94 to 3.38 Å, where Te had 5 Te at 2.86 to 3.48 Å (of which 2 Te are now 3.18 to 4.06 Å away), and lies 1.1 Å off the site.", "These energies put the crystal 24 meV per atom above its competing phases of other formulas, which is within the functional's error, so it is taken as level with them, which narrows the chemical potentials' range or fixes them.", "These further numbers aren't settled. A state at a charge of −1 isn't counted, since a carrier might trap itself more deeply. If it is counted, then by r²SCAN+rVV10's own states, at 0, −1 and −2, the metastable (−1/−2) lies 0.06 eV above the valence-band top. A carrier in a wide orbital is counted from its band edge there, and moves with it from r²SCAN to HSE06. The energy of so spread a hole depends on the cell. At its one k-point, the perfect crystal's highest filled level lies 0.14 eV below the valence-band top.", "The remaining notes are on the crystal's structure and ground state.", "The crystal lies 27 meV per atom above another structure of this formula, a measured one (COD 9008580) in space group P3_221, whose strongest bonds, judged by their lengths, form chains."], "on_the_method": {"known_error": "This sort of defect wasn't checked systematically, but donors' levels deeper than 0.1 eV were 0.4 eV from measured ones on average, and anion vacancies' 0.6 eV; formation energies were 0.5 eV off for Schottky and Frenkel pairs, nearly all in halides, and a like calculation of neutral oxygen vacancies was 0.8 eV off."}}, "run_times": {"this_property": ["Our DFT code, r²SCAN single point, 2 runs (6 atoms): 6 s (54 k-points) and 9 s (200 k-points) on 4 vCPUs (AMD EPYC).", "Our DFT code, r²SCAN single point with band energies, 6 runs (6 atoms, 112 k-points): from 7 s (bands at 23 k-points) to 18 s (bands at 135 k-points) on 4 vCPUs (AMD EPYC), summing to 63 s.", "Our DFT code, HSE06 single point with band energies (6 atoms, 112 k-points, bands at 12 k-points): 2.9 min on 16 vCPUs (AMD EPYC).", "Our DFT code, r²SCAN single point with band energies (6 atoms, 112 k-points, bands at 4 k-points): 7 s on 4 vCPUs (AMD EPYC).", "Our DFT code, r²SCAN DFPT Γ-point phonons, permittivity and Born charges with their ground state (6 atoms, 200 k-points, 2,048-point k-mesh for the density and further k-points of its own for the field's response): 2.1 min on 16 vCPUs (AMD EPYC).", "pydefect, finite-size charge corrections, 15 runs: 2 to 3 s each on 4 vCPUs (Intel Xeon), summing to 32 s.", "Its runs, timed or not, include those on the perfect crystal, and any on an element, but not those behind its hull of competing phases."]}}